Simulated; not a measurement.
{"formula": "EuMnPO", "space_group": "Pmc2_1", "property": "relaxed structure and formation energy", "method": {"name": "r²SCAN", "program": "dft", "known_error": "On magnetic metals in our tests, it missed measured formation enthalpies by 0.08 eV per atom and volumes by 2% on average. Its competing phases and elements may have used any of our builds. Put on one zero, their energies agreed within 0.13 meV per atom in nine of ten, but about one magnetic run in fifty ended in another state."}, "notes": ["The hull is built from a list of measured and predicted phases of these elements, in the same method. Most of those were relaxed by a learned potential and then loosely by DFT, which in a few left the potential's cell as it was.", "In our tests the cohesive energies of 22 transition metals missed by 0.4 eV per atom on average, and a compound carries its elements' errors in proportion.", "Our list of phases has no other structure of this formula, so none was compared.", "r²SCAN can make the volume of a compound of divalent Eu 5% too small. It also binds trivalent Eu too weakly, by about 0.6 eV for each Eu atom beyond its usual error, in our test against measurement.", "r²SCAN can give a metal moments that are too large, or that the real one lacks, and can choose the wrong order."], "caution": "Some of these results are doubtful; see the notes after them.", "structure": {"cell": {"a": 4.411, "b": 6.183, "c": 5.895}, "sites": [["Eu", "2a", 0, 0.2402, 0], ["Mn", "2b", 0.5, 0.3647, 0.4117], ["P", "2a", 0, 0.2346, 0.5004], ["O", "2b", 0.5, 0.3565, 0.0762]], "relaxed_in": "r²SCAN", "before_relaxation": {"source": "a calculated one from the Open Quantum Materials Database", "space_group": "Pmc2_1", "cell": {"a": 4.155, "b": 6.767, "c": 5.981}, "sites": [["Eu", "2a", 0, 0.2402, 0], ["Mn", "2b", 0.5, 0.3618, 0.4237], ["P", "2a", 0, 0.1992, 0.5037], ["O", "2b", 0.5, 0.3801, 0.0851]]}}, "values": {"formation_energy_eV_per_atom": -1.686, "energy_above_hull_meV_per_atom": 216, "cohesive_energy_eV_per_atom": 4.6, "band_gap_eV": 0.0, "states_at_fermi_level_per_eV_per_atom": 0.73, "unenhanced_sommerfeld_coefficient_mJ_per_K2_per_mol_of_atoms": 1.72, "density_g_per_cm3": 5.24, "volume_Å3_per_atom": 20.1, "magnetic_order": "antiferromagnetic", "kind_of_order_is_decided_in_this_method": true, "net_moment_μB_per_formula_unit": 0.0, "dimensions_of_bonding": 3, "is_polar": true, "nearest_neighbours_Å": {"Mn–O": 1.98, "Eu–O": 2.36, "Mn–P": 2.41}, "neighbours": {"Eu": "2 O at 2.36 Å (138° apart) and 4 P (1 at 2.94, 2 at 2.95 and 1 at 3.25 Å)", "Mn": "2 O at 1.98 Å (121° apart) and 2 P at 2.41 Å [MnO₂P₂, with angles of 101, 102, 121 and 133°]", "P": "2 Mn at 2.41 Å (133° apart) and 4 Eu (1 at 2.94, 2 at 2.95 and 1 at 3.25 Å)", "O": "2 Mn at 1.98 Å (118° apart) and 2 Eu at 2.36 Å"}, "shortest_distances_of_other_pairs_Å": {"Eu–Mn": 3.33, "Mn–Mn": 3.39}, "lowest_mixture_of_other_formulas": [{"formula": "EuMn2P2", "space_group": "P-3m1", "share_of_atoms": 0.478, "formation_energy_eV_per_atom": -1.021, "structure_is_from": "the Materials Project"}, {"formula": "Eu6O7", "space_group": "C2/m", "share_of_atoms": 0.229, "formation_energy_eV_per_atom": -3.15, "structure_is_from": "our own calculations"}, {"formula": "Eu5O(PO4)3", "space_group": "P6_3/m", "share_of_atoms": 0.205, "formation_energy_eV_per_atom": -3.148, "structure_is_from": "the Materials Project"}, {"formula": "Mn2P", "space_group": "Pnma", "share_of_atoms": 0.088, "formation_energy_eV_per_atom": -0.553, "structure_is_by_analogy": true}], "energy_above_that_mixture_meV_per_atom": 216}, "notes_on_the_results": {"notes": ["DFT reaches this structure both by itself and after a learned potential has taken the relaxation's first steps. No distortion of lower symmetry was looked for, except any that an order of spins or orbitals brings, so the crystal may be unstable against one.", "The states at the Fermi level are averaged over about 0.1 eV. Its bands overlap so little that this average may be what gives it most of them, so they and the Sommerfeld coefficient are only rough.", "Through its 4 P and 2 O, Eu shares edges with 4 Eu and 4 Mn, and corners with 6 Eu (Eu–O/P–Eu 138 to 180°) and 4 Mn. Through its 2 P and 2 O, Mn shares edges with 4 Eu, and corners with 4 Eu and 4 Mn (Mn–O/P–Mn 118 to 133°).", "The formation energy is relative to distorted bcc Eu (antiferromagnetic in r²SCAN), antiferromagnetic δ-Mn (lower in r²SCAN than its usual form), black P (measured enthalpies usually start from red P or else from white P, which lies higher) and O₂ molecules.", "The Mn₂P in the mixture lies 18 meV per atom below a measured form, which is in space group P-62m (COD 1539073).", "Its Eu has a moment of about 6 μB, which marks it as trivalent, or nearly so. The real trivalent ion has no moment in its ground state, since its orbital moment, which is left out here, cancels its spin. r²SCAN also puts its one empty majority-spin 4f level at or just above the Fermi level, which closes any real gap or makes it far too narrow.", "It has no gap, as the valence and conduction bands overlap, by at least 0.19 eV. r²SCAN puts europium's filled 4f states too high, which often closes a gap. In that functional the crystal's electrons nearly fill whole bands, so the real one may well be a semiconductor."]}, "run_times": {"relaxation_and_ground_state": ["The learned potential PET-OMat, first guess at the structure, which DFT may not use (8 atoms): 8 s on 4 vCPUs (AMD EPYC).", "r²SCAN single point, 12 runs (8 atoms, spin-polarised): from 16 s (54 k-points) to 47 s (384 k-points, light settings) on 4 vCPUs, summing to 5.3 min.", "r²SCAN single point, 23 runs (spin-polarised): from 8 s (8 atoms, 280 k-points, light settings) to 51 s (16 atoms, 280 k-points) on 16 vCPUs, summing to 8.7 min.", "r²SCAN relaxation, 4 runs (spin-polarised): from 12 s (8 atoms, 96 k-points, 2 steps) to 29 s (8 atoms, 240 k-points, 6 steps) on 16 vCPUs, summing to 91 s.", "r²SCAN single point with band energies (16 atoms, 280 k-points, bands at 130 k-points, spin-polarised): 1.8 min on 16 vCPUs (Intel Xeon).", "Together these used 3.6 vCPU-hours."]}}